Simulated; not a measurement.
{"formula": "Sc2NiAl8", "space_group": "P4/mmm", "property": "orbital make-up of the electronic states", "method": {"name": "r²SCAN, with Löwdin's projections of the states", "program": "our DFT code", "known_error": "In our tests on 61 crystals, our DFT code and VASP agreed within 0.05 eV on a centre and 1 point on a share nine times in ten, but another choice of orbitals often changes a share by 10 to 60% of itself, and typically moves a centre by 0.1 eV, or by 0.3 for an early metal's d and 0.7 for a metal's p."}, "notes": ["Our DFT code projects the states on free atoms' orbitals, made orthogonal by Löwdin's method, and our own script averages over energy, so counts and shares are approximate.", "A shell's centre is the mean energy of the middle 80% of its filled states, over all its element's atoms, and its marks are the means around their 10% and 90% points. Its count includes its share of the bonds, so a formally empty shell has one too.", "Energies are from the Fermi level, and states are counted down to −12 eV, or −17 for Sc 3d and Al 3p. A shell may have gaps between its marks, so its centre is a mean and needn't be a level. Weight in a distant band can pull a mark far out, and the centre too.", "Densities of states are of both spins, and are converged to about 5%, except beside narrow peaks and in dips. Those at the Fermi level are averaged over about 0.1 eV, so beside a steep edge they take in its tail.", "The rest of the states lies in shells that aren't named, such as most elements' outer s, or in no orbital, as between the atoms. Most metals' empty p shells aren't projected on, so their neighbours' counts and shares take in part of that weight.", "The d shell of Sc is wide enough to take in part of the neighbours' states, so its weight in the filled states and at the Fermi level can be too high."], "structure": {"cell": {"a": 4.111, "c": 10.694}, "sites": [["Sc", "2g", 0, 0, 0.311], ["Ni", "1a", 0, 0, 0], ["Al", "2e", 0, 0.5, 0.5], ["Al", "2h", 0.5, 0.5, 0.3071], ["Al", "4i", 0, 0.5, 0.1233]], "relaxed_in": "r²SCAN", "starting_structure": "a calculated one from the Alexandria database"}, "values": {"filled_shells": {"Sc 3d": {"electrons_per_atom": 2.2, "centre_eV": -2.22, "lower_mark_eV": -5.4, "upper_mark_eV": -0.4}, "Ni 3d": {"electrons_per_atom": 8.9, "centre_eV": -2.96, "lower_mark_eV": -4.1, "upper_mark_eV": -1.7}, "Al 3p": {"electrons_per_atom": 2.2, "centre_eV": -3.78, "lower_mark_eV": -7.8, "upper_mark_eV": -1.1}}, "states_at_the_fermi_level_per_eV_per_atom": 0.28, "mean_states_per_eV_per_atom_in_ranges_from_the_fermi_level": {"−1.5 to 0 eV": 0.32, "−0.3 to 0 eV": 0.27, "0 to 0.3 eV": 0.31, "0 to 1.5 eV": 0.41}, "shares_at_the_fermi_level_percent": {"Al 3p": 46, "Sc 3d": 33, "Ni 3d": 7, "the rest": 14}, "states_at_the_fermi_level_per_eV_per_atom_of_its_element": {"Sc 3d": 0.52, "Ni 3d": 0.22, "Al 3p": 0.18}}, "ground_state": {"method": "r²SCAN", "program": "our DFT code", "energy_above_hull_meV_per_atom": 4, "magnetic_order": "none"}, "notes_on_the_results": {"notes": ["Within 1.5 eV of the Fermi level the density of states, per eV and atom and averaged over about 0.1 eV, is highest (0.58) at +1.15 eV. Within 1.5 eV of the Fermi level it is lowest (0.26) at −0.10 eV."]}, "run_times": {"this_property": ["Our DFT code, r²SCAN single point with density of states (11 atoms, 324 k-points, 1,536-point k-mesh for the density of states): 12 s on 16 vCPUs (AMD EPYC)."]}}